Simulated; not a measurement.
{"formula": "GdBiCuO4", "space_group": "I4mm", "property": "magnetic ground state among collinear orders", "method": {"name": "r²SCAN+rVV10", "program": "dft", "known_error": "On compounds whose moments are Gd's in our tests, it told rightly whether a magnet has a net moment or is an antiferromagnet in 74 of 88, and gave a net moment to 14 of the 68 antiferromagnets. Its competing phases and elements may have used any of our builds. Put on one zero, their energies agreed within 0.13 meV per atom in nine of ten, but about one magnetic run in fifty ended in another state."}, "notes": ["The moments are spins alone, and a site's is that within a sphere whose radius is about 0.4 of its atom's shortest bond.", "The values with spin–orbit coupling rest on a further run, with no atom moved and the spins started along c. All the others leave it out.", "r²SCAN binds monovalent Cu in oxides too weakly against divalent Cu and the metal, by about 0.1 eV for each Cu atom in our test against measurement. So it makes Cu₂O unstable against CuO and Cu, though the real one is stable.", "Without a U, the gap in r²SCAN+rVV10 of a compound with moments on an open d shell can be several times too narrow."], "caution": "Some of these results are doubtful; see the notes after them.", "structure": {"cell": {"a": 3.877, "c": 12.405}, "sites": [["Gd", "2a", 0, 0, 0], ["Bi", "2a", 0, 0, 0.2991], ["Cu", "2a", 0, 0, 0.6309], ["O", "4b", 0, 0.5, 0.1205], ["O", "4b", 0, 0.5, 0.3903]], "relaxed_in": "r²SCAN+rVV10", "starting_structure": "a calculated one, made by putting other elements into a structure from the Materials Project or the Crystallography Open Database and relaxing it with the learned potential PET-OMat"}, "values": {"magnetic_order": "antiferromagnetic", "kind_of_order_is_decided_in_this_method": true, "net_moment_μB_per_formula_unit": 0.0, "site_moments_μB": {"Gd": [6.88, -6.88], "Cu": [0.48, -0.48]}, "with_spin_orbit": {"sizes_of_spin_moments_μB": {"Gd": 6.85, "Cu": 0.48}}, "without_it_on_the_same_k_points": {"sizes_of_spin_moments_μB": {"Gd": 6.88, "Cu": 0.48}}, "list_of_orders": [{"order": "the ground state's order (spins opposed in all of the Cu–Cu pairs at 3.87 Å, half at 6.79 Å, all of the Gd–Gd pairs at 3.87 Å and all of the Cu–Gd pairs at 4.58 Å)", "energy_meV_per_magnetic_atom": -53}, {"order": "spins opposed in all of the Cu–Cu pairs at 3.87 Å, half at 6.79 Å, all of the Gd–Gd pairs at 3.87 Å and none of the Cu–Gd pairs at 4.58 Å", "energy_meV_per_magnetic_atom": -53}, {"order": "spins opposed in all of the Cu–Cu pairs at 3.87 Å, half at 6.79 Å, none of the Gd–Gd pairs at 3.87 Å and half of the Cu–Gd pairs at 4.58 Å", "energy_meV_per_magnetic_atom": -52}, {"order": "parallel spins (no moment on Cu)", "energy_meV_per_magnetic_atom": 0}]}, "ground_state": {"method": "r²SCAN+rVV10", "program": "dft", "energy_above_hull_meV_per_atom": 26}, "notes_on_the_results": {"notes": ["By their coarse meshes of k-points, the list's energies can be several meV off.", "Spins are opposed in all of the Gd–Gd pairs at 3.88 Å and in none at 5.48 Å. The spins form alternating (110) layers, 2.7 Å apart. The pairs of Cu spins that O bridges at over 140° are Cu–O–Cu at 3.88 Å (172°), all opposed.", "This is the lowest state found from ten collinear starts. The list's distances and energies, per Gd, are from rougher runs with fewer k-points, on the structure relaxed from parallel spins. With the two compared states relaxed and with the full k-points, this state lies 43 meV per Gd below parallel spins. The list leaves out further states, from −2.7 up."]}}